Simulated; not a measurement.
{"formula": "TiRh3", "space_group": "Pm-3m", "property": "relaxed structure and ground state", "method": {"name": "MS2", "program": "VASP 6.6.1", "in_general": "The crystal is relaxed with density functional theory in VASP, a plane-wave PAW code, using MS2, a meta-GGA functional, with spin. DFT starts from a learned potential's guess (PET-MAD or PET-OMat) where that lies near the starting structure, and from the starting structure too where the guess goes far. A few collinear magnetic orders are tried wherever a moment survives, and the relaxation keeps the starting symmetry unless such an order lowers it. All this is at 0 K, for perfectly ordered crystals, without zero-point energy, spin–orbit coupling, a Hubbard U or long-range dispersion forces. VASP gives the energies, forces and stresses, and our own optimiser moves the atoms and the cell, with the stress corrected for the finite cutoff. In our tests, runs on one structure settled in states up to 0.17 eV per atom apart, and volumes were up to 8% too small."}, "structure": {"cell": {"a": 3.809}, "sites": [["Ti", "1a", 0, 0, 0], ["Rh", "3c", 0, 0.5, 0.5]], "relaxed_in": "MS2", "starting_structure": "a measured one from the Crystallography Open Database", "before_relaxation": {"space_group": "Pm-3m", "cell": {"a": 3.822}, "sites": [["Ti", "1a", 0, 0, 0], ["Rh", "3c", 0, 0.5, 0.5]]}}, "values": {"volume_Å3_per_atom": 13.82, "density_g_per_cm3": 10.71, "formation_energy_eV_per_atom": -0.668, "band_gap_eV": 0.0, "magnetic_order": "none"}, "measured": ["Measured at an unlisted temperature: a = 3.822 Å (Transactions of the American Institute of Mining, Metallurgical and Petroleum Engineers 215, 976, 1959; COD 1537861). The relaxed volume is 1.0% smaller."], "notes_on_the_results": {"notes": ["Relaxed TiRh₃: space group Pm-3m, 4 atoms in the primitive cell, 13.82 Å³ per atom, 10.71 g/cm³", "Neighbours: Ti has 12 Rh at 2.69 Å [cuboctahedron]. Rh has 4 Ti at 2.69 Å and 8 Rh at 2.69 Å [cuboctahedron]. The shortest Ti–Ti distance is 3.81 Å.", "Formation energy: −0.668 eV per atom, from hcp Ti (space group P6_3/mmc) and fcc Rh (space group Fm-3m).", "Magnetism: no moments. No lower state came from starting with parallel spins.", "Band gap (MS2): none, so it is a metal. The density of states at the Fermi level, averaged over about 0.1 eV, is 0.70 per eV per atom."]}, "run_times": {"this_calculation": ["VASP, MS2 single point, 3 runs (4 atoms, light settings): from 23 s (500 k-points) to 50 s (5×5×5 k-mesh, spin-polarised) on 4 vCPUs, summing to 2.0 min.", "The learned potential PET-OMat, finite-difference Hessian to precondition DFT's relaxation, 2 runs (4 atoms): 7 to 11 s each on 4 vCPUs.", "VASP, MS2 relaxation (4 atoms, 500 k-points, 3 steps): 68 s on 4 vCPUs (Intel Xeon).", "VASP, MS2 relaxation (4 atoms, 2,048 k-points, 3 steps): 1.7 min on 16 vCPUs (AMD EPYC).", "VASP, MS2 single point with band energies (4 atoms, 864 k-points, bands at 85 k-points): 2.2 min on 4 vCPUs (AMD EPYC).", "Together these used 50 vCPU-minutes."]}}